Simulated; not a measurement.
{"formula": "TaNb2Mn", "space_group": "P4/mmm", "property": "optical response and colour of a metal", "method": {"name": "r²SCAN", "program": "dft", "known_error": "In our tests on 21 metals, its reflectance near 633 nm missed the measured one by 4 percentage points in the median, but by 19 to 28 in copper, TiN and AuAl₂, and in an earlier test by 38 in VN."}, "notes": ["The spectrum is that of independent particles, without local fields or spin–orbit coupling. The free electrons' damping isn't calculated, but taken as 0.1 eV. The transitions between bands are smeared by 0.1 eV, and their lifetimes, which would smooth peaks and dips, are left out.", "A reflectance is a flat surface's at normal incidence, and the colour is that of its mirror reflection in daylight. They and ε are means over polarisations. The film is free-standing and has that mean ε, and the sunlight is AM1.5G. The sphere is far smaller than the wavelength, and a value for a range is a mean over photon energy.", "These are the figures of the magnetic order that is given, and can change much with that order. The plasma energy and colour can be far off if the moments are false.", "The lowest plasmon is taken as the first energy at which ε₁ rises through zero with an ε₂ under 2, or under 5 if that zero is sharp. The strongest peak of energy loss can lie far higher. Over 8 eV ε₁ often grazes zero, so the plasmon can be many eV wide, and another zero could have counted. Its energy hasn't been tested against measurement.", "The remaining notes are on the crystal's structure and ground state.", "r²SCAN can give a metal moments that are too large, or that the real one lacks, and can choose the wrong order."], "structure": {"cell": {"a": 3.234, "c": 6.424}, "sites": [["Ta", "1a", 0, 0, 0], ["Nb", "2h", 0.5, 0.5, 0.259], ["Mn", "1b", 0, 0, 0.5]], "relaxed_in": "r²SCAN", "starting_structure": "a calculated one from the Alexandria database"}, "values": {"unscreened_plasma_energy_of_free_electrons_eV": 5.22, "least_unscreened_plasma_energy_over_polarisations_eV": 3.66, "polarisation_of_plasmon_and_onset": "across c", "lowest_plasmon_eV": 20.57, "interband_onset_eV": null, "reflectance_percent": {"450 nm": 54, "550 nm": 57, "633 nm": 62, "650 nm": 63}, "permittivity_at_633_nm": {"ε1": -6.5, "ε2": 22}, "interband_ε2": {"0.5 eV": 92, "0.75 eV": 63, "1 eV": 50, "1.25 eV": 43, "1.5 eV": 35, "2 eV": 21, "3 eV": 18, "5 eV": 15}, "plasmonic_quality_−ε1/ε2_at_633_nm": 0.29, "colour_CIELAB": {"L*": 81, "a*": 0, "b*": 3, "C*": 3}, "sunlight_absorbed_by_an_opaque_piece_percent": 34, "daylight_through_a_10_nm_film_percent": 20, "width_of_hyperbolic_range_eV": 0.0, "absorption_of_a_small_sphere_in_water_um2_per_um3": {"400 to 700 nm": 13, "700 to 1350 nm": 3.6}, "mean_interband_ε2_from_800_to_2500_nm": 53}, "ground_state": {"method": "r²SCAN", "program": "dft", "energy_above_hull_meV_per_atom": 119, "magnetic_order": "antiferromagnetic"}, "notes_on_the_results": {"notes": ["The free electrons' plasma energy is 5.22 eV (5.8 across c and 3.7 along c). The plasmon is given for light polarised across c, where the crystal conducts best. That polarisation's ε₁ first rises through zero at 4.22 eV, but with an ε₂ of 14 that is too damped to count as a plasmon. The lowest zero that is sharp, or has little loss, is the plasmon at 20.57 eV.", "Up to 8 eV, the mean ε₂ of the transitions between bands has a local peak of 17 at 4.7 eV. For light polarised across c, the ε₂ of the transitions between bands is already over 1 at 0.3 eV, the lowest energy that is looked at, so no onset is given. A clear window, in which it stays under 1 just above the plasmon, is looked for only where the plasmon lies under 5 eV.", "The absorption of a small sphere of it in water has no strong, clear peak between 0.5 and 5 eV, but rises to 35 μm² per μm³ by 5 eV. The sphere's plasmon needs ε₁ near −3.5 and a small ε₂.", "From 4.47 eV to 4.79 eV, ε₁ is negative for one polarisation and positive for another, and that is the widest of several such stretches. But to count as hyperbolic it has to be larger in size than ε₂ in both, and no such range is 0.05 eV wide. Within that stretch it comes nearest at 4.60 eV, where ε is −2.6 + 18i across c and 2.0 + 16i along c."]}, "run_times": {"this_property": ["r²SCAN single point with independent-particle optics (8 atoms, 676 k-points, 338-point k-mesh for the optics, 138 bands, k·p interpolation between the k-points, spin-polarised): 4.4 min on 4 vCPUs (Intel Xeon)."]}}